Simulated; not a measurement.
{"material": "monolayer α-In₂Se₃ (octahedral In down) on NbS₂", "family": "contacts to monolayer semiconductors", "design": {"channel": "octa-down-In2Se3", "contact": "NbS2", "face": null}, "system": "monolayer α-In₂Se₃ (octahedral In down) on NbS₂", "channel": "α-In₂Se₃ (octahedral In down)", "contact": "NbS₂", "contact_structure": "2H", "contact_face": "(0001)", "method": "One unstrained sheet on a slab of the contact, relaxed in r²SCAN+rVV10 by our DFT code, with 0.1 eV of Gaussian smearing, from a structure that the learned potential PET-MAD had chosen and relaxed. The free sheet's HSE06 band edges, with spin–orbit shifts from r²SCAN in VASP, are placed by the electrostatic potential at the sheet's innermost atoms. The values are the cells' weighted mean.", "check_against_measurements": {"summary": "Against published spectra of 18 monolayers on clean conductors (such as those of Bruix et al.), hole barriers were 0.20 eV off (root mean square, and 0.64 at worst), and the change from one channel to another 0.13 eV off, while three monolayer transistors' electron barriers (Xing et al. and Liu et al.) were 0.16 to 0.63 eV under the calculated ones. The change from one contact to another is much less sure: in those spectra it was 0.23 eV off, no better than predicting no change (0.20), and in devices, mostly of thicker flakes that were calculated as one sheet, it was 0.34 eV off against 0.42, a gain that rests on one laboratory's series, with only 5 of 14 large calculated changes measured at half their size or more. One more measured contact gave no result, as its relaxation didn't settle. A later comparison, with one spectrum each of MoSSe, WSSe, PtTe₂, phosphorene, arsenene and PbI₂ (such as that of Sakano et al.), was worse: their hole barriers were 0.38 eV off (0.73 for phosphorene), and a change of channel 0.41 eV, against 0.73 for predicting none. Beyond those, only the dichalcogenides of Mo and W, PtSe₂, InSe and GaSe were compared. The other properties, the metallic compounds and most of the other contacts weren't.", "properties": {"electron barrier": {"bar": "missed, with an error of 0.23 eV in a change of contact in spectra, against 0.20 for predicting no change, though it met the bar in devices and, over all the spectra, for a change of channel", "least_change_taken_as_resolved": "0.45 eV"}, "hole barrier": {"bar": "missed, with an error of 0.23 eV in a change of contact in spectra, against 0.20 for predicting no change, though it met the bar in devices and, over all the spectra, for a change of channel", "least_change_taken_as_resolved": "0.45 eV"}}, "failed": {"a barrier's change between two contacts, against spectra": "an error in a change of 0.23 eV, against a bar of 0.40 and 0.20 for predicting no change, though it beat that against devices"}}, "limits": "This is an ideal, clean and static contact to an undoped sheet, unlike a metal that is evaporated straight onto one. The free sheet's edges are moved rigidly, which leaves out the contact's screening of the gap and the mixing of their states. Barriers read from transistors can be far lower. Only pure Fe, Co and Ni have spin, and no charge density wave is looked for, though a contact's free top layer can relax into one. The sheet can shift one thin slab's work function by up to about 0.3 eV.", "notes": ["its edges are moved with the potential at its middle, so once carriers enter a band that lies on one side, the barriers can be off by about 0.3 eV"], "definitions": "The electron barrier is the sheet's conduction edge less the Fermi level, and the hole barrier the Fermi level less its valence edge. The spacing is between the two facing planes of atoms. The work of separation parts the two without letting either relax.", "free_sheet": {"structure": "α", "lattice_A": [4.028, 4.028], "ionisation_energy_eV": 6.893, "electron_affinity_eV": 5.355}, "values": {"electron_barrier_eV": 0.742, "hole_barrier_eV": 0.796, "work_function_of_slab_underside_eV": 6.3, "vacuum_level_change_on_adding_sheet_eV": -1.54, "rigid_work_of_separation_J_per_m2": 0.261, "spacing_between_outer_planes_A": 3.274}, "cells": [{"contact_thickness": "2 layers", "contact_strains": [0.0037, 0.0037], "area_A2": 126.45, "weight": 1, "values": {"electron_barrier_eV": 0.742, "hole_barrier_eV": 0.796, "work_function_of_slab_underside_eV": 6.3, "vacuum_level_change_on_adding_sheet_eV": -1.54, "rigid_work_of_separation_J_per_m2": 0.261, "spacing_between_outer_planes_A": 3.274}, "largest_force_eV_per_A": 0.022, "structure_from_learned_potential": {"cell_A": [[12.083, 0.0, 0.0], [-6.042, 10.465, 0.0], [0.0, 0.0, 33.22]], "symbols": ["Se", "In", "Se", "In", "Se", "Se", "In", "Se", "In", "Se", "Se", "In", "Se", "In", "Se", "Se", "In", "Se", "In", "Se", "Se", "In", "Se", "In", "Se", "Se", "In", "Se", "In", "Se", "Se", "In", "Se", "In", "Se", "Se", "In", "Se", "In", "Se", "Se", "In", "Se", "In", "Se", "S", "S", "S", "S", "S", "S", "S", "S", "S", "S", "S", "S", "S", "Nb", "Nb", "Nb", "Nb", "Nb", "Nb", "Nb", "Nb", "Nb", "Nb", "Nb", "Nb", "Nb", "S", "S", "S", "S", "S", "S", "S", "S", "S", "S", "S", "S", "S", "S", "S", "S", "S", "S", "S", "S", "S", "S", "S", "S", "S", "S", "Nb", "Nb", "Nb", "Nb", "Nb", "Nb", "Nb", "Nb", "Nb", "Nb", "Nb", "Nb", "Nb", "S", "S", "S", "S", "S", "S", "S", "S", "S", "S", "S", "S", "S"], "positions_A": [[4.196, 6.822, 26.215], [4.204, 9.147, 24.972], [4.203, 9.158, 22.462], [6.207, 7.969, 20.778], [4.175, 6.827, 19.478], [2.197, 10.317, 26.216], [2.197, 12.646, 24.978], [2.196, 12.637, 22.468], [4.216, 11.488, 20.768], [2.182, 10.344, 19.482], [0.18, 13.801, 26.22], [0.168, 16.127, 24.979], [0.177, 16.123, 22.468], [2.196, 14.949, 20.79], [0.179, 13.804, 19.47], [8.231, 6.818, 26.218], [8.238, 9.143, 24.976], [8.233, 9.141, 22.466], [10.232, 7.975, 20.759], [8.214, 6.797, 19.474], [6.222, 10.304, 26.216], [6.221, 12.629, 24.975], [6.227, 12.647, 22.465], [8.245, 11.471, 20.794], [6.232, 10.302, 19.497], [4.214, 13.803, 26.217], [4.204, 16.128, 24.971], [4.213, 16.127, 22.462], [6.242, 14.975, 20.766], [4.225, 13.817, 19.475], [12.262, 6.821, 26.216], [12.272, 9.146, 24.973], [12.25, 9.153, 22.464], [14.257, 8.01, 20.777], [12.257, 6.835, 19.462], [10.255, 10.302, 26.219], [10.253, 12.627, 24.983], [10.25, 12.645, 22.472], [12.247, 11.484, 20.783], [10.247, 10.304, 19.472], [8.237, 13.791, 26.217], [8.226, 16.114, 24.972], [8.237, 16.136, 22.462], [10.25, 14.966, 20.773], [8.252, 13.79, 19.474], [-0.095, -0.014, 16.175], [3.148, 0.794, 16.245], [0.834, 3.192, 16.244], [-1.475, 5.61, 16.277], [-3.81, 8.053, 16.24], [6.425, 1.578, 16.271], [4.104, 4.01, 16.278], [1.794, 6.424, 16.261], [-0.544, 8.838, 16.268], [9.677, 2.364, 16.228], [7.36, 4.811, 16.275], [5.053, 7.247, 16.216], [2.729, 9.628, 16.209], [1.318, 1.329, 14.661], [4.569, 2.128, 14.719], [2.248, 4.537, 14.717], [-0.079, 6.953, 14.722], [-2.397, 9.376, 14.703], [7.812, 2.929, 14.713], [5.501, 5.338, 14.712], [3.178, 7.746, 14.674], [0.849, 10.173, 14.702], [-1.018, 3.738, 14.702], [-3.333, 6.15, 14.721], [6.435, 8.564, 14.645], [10.137, 0.513, 14.634], [-0.075, -0.022, 13.092], [3.189, 0.782, 13.141], [0.843, 3.214, 13.142], [-1.481, 5.619, 13.164], [-3.777, 8.015, 13.136], [6.42, 1.59, 13.159], [4.098, 3.997, 13.164], [1.763, 6.401, 13.153], [-0.543, 8.824, 13.158], [9.664, 2.413, 13.13], [7.354, 4.809, 13.163], [5.03, 7.198, 13.122], [2.69, 9.621, 13.116], [-0.465, 1.878, 10.106], [2.788, 2.683, 10.106], [0.465, 5.098, 10.106], [-1.859, 7.513, 10.106], [-4.183, 9.928, 10.106], [6.042, 3.488, 10.106], [3.718, 5.903, 10.106], [1.394, 8.318, 10.106], [5.112, 0.268, 10.106], [9.295, 4.293, 10.106], [6.971, 6.708, 10.106], [4.648, 9.123, 10.106], [8.366, 1.073, 10.106], [1.394, 1.342, 8.559], [4.648, 2.147, 8.559], [2.324, 4.562, 8.559], [0.0, 6.976, 8.559], [-2.324, 9.391, 8.559], [7.901, 2.952, 8.559], [5.577, 5.366, 8.559], [3.253, 7.781, 8.559], [0.93, 10.196, 8.559], [-0.93, 3.756, 8.559], [-3.253, 6.171, 8.559], [6.506, 8.586, 8.559], [10.224, 0.537, 8.559], [-0.465, 1.878, 7.0], [2.788, 2.683, 7.0], [0.465, 5.098, 7.0], [-1.859, 7.513, 7.0], [-4.183, 9.928, 7.0], [6.042, 3.488, 7.0], [3.718, 5.903, 7.0], [1.394, 8.318, 7.0], [5.112, 0.268, 7.0], [9.295, 4.293, 7.0], [6.971, 6.708, 7.0], [4.648, 9.123, 7.0], [8.366, 1.073, 7.0]]}, "structure_after_dft": {"cell_A": [[12.083, 0.0, 0.0], [-6.042, 10.465, 0.0], [0.0, 0.0, 33.22]], "symbols": ["Se", "In", "Se", "In", "Se", "Se", "In", "Se", "In", "Se", "Se", "In", "Se", "In", "Se", "Se", "In", "Se", "In", "Se", "Se", "In", "Se", "In", "Se", "Se", "In", "Se", "In", "Se", "Se", "In", "Se", "In", "Se", "Se", "In", "Se", "In", "Se", "Se", "In", "Se", "In", "Se", "S", "S", "S", "S", "S", "S", "S", "S", "S", "S", "S", "S", "S", "Nb", "Nb", "Nb", "Nb", "Nb", "Nb", "Nb", "Nb", "Nb", "Nb", "Nb", "Nb", "Nb", "S", "S", "S", "S", "S", "S", "S", "S", "S", "S", "S", "S", "S", "S", "S", "S", "S", "S", "S", "S", "S", "S", "S", "S", "S", "S", "Nb", "Nb", "Nb", "Nb", "Nb", "Nb", "Nb", "Nb", "Nb", "Nb", "Nb", "Nb", "Nb", "S", "S", "S", "S", "S", "S", "S", "S", "S", "S", "S", "S", "S"], "positions_A": [[4.198, 6.826, 26.202], [4.203, 9.153, 24.964], [4.201, 9.151, 22.456], [6.213, 7.969, 20.783], [4.183, 6.829, 19.464], [2.193, 10.322, 26.203], [2.196, 12.649, 24.963], [2.19, 12.64, 22.454], [4.211, 11.485, 20.785], [2.187, 10.338, 19.468], [0.178, 13.805, 26.202], [0.171, 16.132, 24.962], [0.179, 16.118, 22.452], [2.199, 14.952, 20.767], [0.178, 13.804, 19.447], [8.23, 6.823, 26.204], [8.237, 9.148, 24.964], [8.235, 9.141, 22.456], [10.241, 7.971, 20.767], [8.223, 6.805, 19.457], [6.221, 10.311, 26.202], [6.222, 12.638, 24.964], [6.229, 12.642, 22.456], [8.245, 11.468, 20.779], [6.224, 10.3, 19.486], [4.211, 13.807, 26.204], [4.205, 16.133, 24.962], [4.21, 16.122, 22.454], [6.241, 14.972, 20.773], [4.231, 13.81, 19.463], [12.261, 6.827, 26.206], [12.268, 9.15, 24.962], [12.252, 9.153, 22.453], [14.259, 8.003, 20.774], [12.26, 6.829, 19.448], [10.252, 10.311, 26.204], [10.252, 12.634, 24.963], [10.249, 12.641, 22.452], [12.249, 11.482, 20.768], [10.248, 10.296, 19.455], [8.238, 13.798, 26.203], [8.227, 16.122, 24.962], [8.238, 16.133, 22.453], [10.251, 14.965, 20.764], [8.249, 13.792, 19.457], [-0.014, 0.011, 16.11], [3.231, 0.82, 16.191], [0.89, 3.221, 16.182], [-1.408, 5.638, 16.215], [-3.713, 8.083, 16.178], [6.504, 1.592, 16.218], [4.174, 4.031, 16.226], [1.86, 6.43, 16.204], [-0.459, 8.847, 16.213], [9.739, 2.393, 16.164], [7.445, 4.839, 16.216], [5.137, 7.258, 16.161], [2.802, 9.633, 16.152], [1.42, 1.372, 14.608], [4.66, 2.166, 14.658], [2.339, 4.543, 14.652], [-0.006, 6.972, 14.659], [-2.298, 9.42, 14.642], [7.847, 2.96, 14.647], [5.574, 5.326, 14.651], [3.25, 7.739, 14.624], [0.907, 10.21, 14.643], [-0.957, 3.773, 14.637], [-3.266, 6.172, 14.652], [6.522, 8.572, 14.598], [10.19, 0.544, 14.588], [-0.002, 0.009, 13.064], [3.264, 0.814, 13.086], [0.899, 3.243, 13.087], [-1.406, 5.651, 13.1], [-3.688, 8.061, 13.086], [6.498, 1.603, 13.092], [4.173, 4.024, 13.095], [1.836, 6.421, 13.098], [-0.458, 8.838, 13.099], [9.732, 2.433, 13.082], [7.44, 4.842, 13.098], [5.117, 7.228, 13.082], [2.77, 9.629, 13.079], [-0.465, 1.878, 10.169], [2.788, 2.683, 10.169], [0.465, 5.098, 10.169], [-1.859, 7.513, 10.169], [-4.183, 9.928, 10.169], [6.042, 3.488, 10.169], [3.718, 5.903, 10.169], [1.394, 8.318, 10.169], [5.112, 0.268, 10.169], [9.295, 4.293, 10.169], [6.971, 6.708, 10.169], [4.648, 9.123, 10.169], [8.366, 1.073, 10.169], [1.394, 1.342, 8.626], [4.648, 2.147, 8.626], [2.324, 4.562, 8.626], [0.0, 6.976, 8.626], [-2.324, 9.391, 8.626], [7.901, 2.952, 8.626], [5.577, 5.366, 8.626], [3.253, 7.781, 8.626], [0.93, 10.196, 8.626], [-0.93, 3.756, 8.626], [-3.253, 6.171, 8.626], [6.506, 8.586, 8.626], [10.224, 0.537, 8.626], [-0.465, 1.878, 7.07], [2.788, 2.683, 7.07], [0.465, 5.098, 7.07], [-1.859, 7.513, 7.07], [-4.183, 9.928, 7.07], [6.042, 3.488, 7.07], [3.718, 5.903, 7.07], [1.394, 8.318, 7.07], [5.112, 0.268, 7.07], [9.295, 4.293, 7.07], [6.971, 6.708, 7.07], [4.648, 9.123, 7.07], [8.366, 1.073, 7.07]]}}], "notes_on_the_results": {"notes": ["the contact's top layer has distorted, by up to 0.08 Å, as in a charge density wave that fits this cell or by the sheet's pull, while the slab's bottom was held flat, so the barriers and the step in the vacuum level include any change that this makes in the contact", "the sheet is polar, so its ionisation energy and affinity are those of the side that faces the contact; on the free sheet's far side the vacuum level differs from that side's by −1.36 eV, in r²SCAN"]}, "run_times": ["starting structure from the learned potential PET-MAD (123 atoms): 54 s on 16 vCPUs (AMD EPYC).", "r²SCAN+rVV10 relaxation in our DFT code (123 atoms): 533 s on 60 vCPUs (AMD EPYC).", "r²SCAN+rVV10 single point in our DFT code (123 atoms): 211 s on 60 vCPUs (AMD EPYC).", "r²SCAN+rVV10 single points on the whole and its two parts in our DFT code (123 atoms): 171 s on 60 vCPUs (AMD EPYC)."]}